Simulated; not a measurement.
{"formula": "TmMoO4Br", "space_group": "P-1", "property": "orbital make-up of the electronic states", "method": {"name": "r²SCAN, with Löwdin's projections of the states", "program": "our DFT code", "known_error": "In our tests on 61 crystals, our DFT code and VASP agreed within 0.05 eV on a centre and 1 point on a share nine times in ten, but another choice of orbitals often changes a share by 10 to 60% of itself, and typically moves a centre by 0.1 eV, or by 0.3 for an early metal's d and 0.7 for a metal's p."}, "notes": ["Our DFT code projects the states on free atoms' orbitals, made orthogonal by Löwdin's method, and our own script averages over energy, so counts and shares are approximate.", "A shell's centre is the mean energy of the middle 80% of its filled states, over all its element's atoms, and its marks are the means around their 10% and 90% points. Its count includes its share of the bonds, so a formally empty shell has one too.", "What a shell has below the lowest energy that is counted, as in the 2s bands of N, O and F, is left out, so its count can be short.", "Energies are from the valence-band top, and states are counted down to −12 eV. A shell may have gaps between its marks, so its centre is a mean and needn't be a level. Weight in a distant band can pull a mark far out, and the centre too.", "The shares of the highest filled and the lowest empty state are means over any states that are degenerate with them. Those within 0.3 eV can differ, since a flatter band nearby can outweigh that state.", "The rest of the states lies in shells that aren't named, such as most elements' outer s, or in no orbital, as between the atoms. Most metals' empty p shells aren't projected on, so their neighbours' counts and shares take in part of that weight.", "The d shell of Tm is wide enough to take in part of the neighbours' states, so its weight in the filled states can be too high.", "These states are calculated without spin–orbit coupling, which would split Br 4p.", "The remaining notes are on the crystal's structure and ground state.", "Tm is calculated as trivalent, with its 4f electrons held in the core, so their moment and levels are left out. Its PAW file is pslibrary's, regenerated with an added f projector that was set by agreement with VASP.", "Tm's empty 4f level may really lie below the conduction band, and narrow the gap.", "The gap in r²SCAN is usually too narrow, unless a real 4f level lies inside it."], "caution": "The crystal's structure or ground state is in some doubt; see the notes after the results.", "values": {"filled_shells": {"Tm 5d": {"electrons_per_atom": 1.2, "centre_eV": -3.92, "lower_mark_eV": -5.9, "upper_mark_eV": -1.5}, "Mo 4d": {"electrons_per_atom": 3.4, "centre_eV": -5.42, "lower_mark_eV": -6.1, "upper_mark_eV": -4.3}, "O 2p": {"electrons_per_atom": 4.7, "centre_eV": -3.76, "lower_mark_eV": -5.8, "upper_mark_eV": -2.1}, "Br 4p": {"electrons_per_atom": 5.4, "centre_eV": -1.32, "lower_mark_eV": -3.0, "upper_mark_eV": -0.6}}, "shares_within_0.3_eV_of_the_valence_band_top_percent": {"Br 4p": 93, "Tm 5d": 4, "O 2p": 2, "the rest": 2}, "shares_within_0.3_eV_of_the_conduction_band_bottom_percent": {"Mo 4d": 54, "O 2p": 27, "Tm 5d": 13, "Br 4p": 1, "the rest": 4}, "shares_of_the_highest_filled_state_percent": {"Br 4p": 93, "Tm 5d": 4, "O 2p": 2, "the rest": 1}, "shares_of_the_lowest_empty_state_percent": {"Mo 4d": 54, "O 2p": 23, "Tm 5d": 19, "Br 4p": 2, "the rest": 3}}, "structure": {"cell": {"a": 6.892, "b": 7.146, "c": 10.703, "alpha": 102.4, "beta": 108.04, "gamma": 95.41}, "sites": [["Tm", "2i", 0.122, 0.334, 0.2344], ["Tm", "2i", 0.1686, 0.0974, 0.7314], ["Mo", "2i", 0.2245, 0.8169, 0.1336], ["Mo", "2i", 0.2715, 0.5838, 0.6265], ["O", "2i", 0.0888, 0.0092, 0.1852], ["O", "2i", 0.1511, 0.6263, 0.199], ["O", "2i", 0.1564, 0.7771, 0.7037], ["O", "2i", 0.1524, 0.7366, 0.9571], ["O", "2i", 0.1666, 0.5018, 0.4478], ["O", "2i", 0.2295, 0.3903, 0.6971], ["O", "2i", 0.4621, 0.3459, 0.3317], ["O", "2i", 0.507, 0.1068, 0.7962], ["Br", "2i", 0.2356, 0.9905, 0.478], ["Br", "2i", 0.314, 0.2789, 0.0163]], "relaxed_in": "r²SCAN", "starting_structure": "a calculated one from the Materials Project"}, "ground_state": {"method": "r²SCAN", "program": "our DFT code", "energy_above_hull_meV_per_atom": 0, "magnetic_order_without_4f_moments": "none"}, "notes_on_the_results": {"notes": ["The remaining notes are on the crystal's structure and ground state.", "Learned potentials relaxed some other structures of this formula and put them higher, and DFT didn't calculate them, so one may still be lower."]}, "run_times": {"this_property": ["Our DFT code, r²SCAN single point with density of states (28 atoms, 48 k-points, 432-point k-mesh for the density of states): 92 s on 16 vCPUs (AMD EPYC)."]}}